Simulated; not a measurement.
{"film": "amorphous As₂Se₃", "guest": "Cu", "method": "Plane-wave PAW DFT in our DFT code, at Γ, in fixed periodic cells with one added atom of the guest. Many starts were proposed by a learned potential, and r²SCAN found every structure here, with a cutoff of 330 eV, coarse grids and a held total spin. Energies are single points at those structures, with a free spin and the program's search for lower electronic states, in r²SCAN, r²SCAN+rVV10 and PBEsol at 570 eV, and in HSE06 and DD-PBE0 at 510 eV. (The cutoffs are smooth, and the program's warnings quote their upper ends, 10% higher.) Another method may prefer another site, spin or path than r²SCAN's. DD-PBE0 is PBE0 with 1/ε∞ of exact exchange, here 0.13. A full shell with a wide gap was tested for a magnetic state only in r²SCAN. There is no spin–orbit coupling, and no thermal or zero-point term. A cell's highest filled and lowest empty Kohn–Sham levels are given where they lie at the guest, shifted for its images, which can put them outside the gap.", "cells": "The film is modelled by 6 periodic cells, with no surface, which were chosen from 10 for a low energy and a wide gap. First a learned NEP potential quenched them from the melt at a median rate of about 0.5 K/ps under 0.3 GPa, and the learned PET-MAD-S 1.6 annealed those. r²SCAN, in an earlier build of our DFT code, then aged each by keeping whichever of over 100 local disturbances lowered it, and r²SCAN+rVV10 relaxed it to zero stress. This record uses 2 of them.", "check_against_measurements": "We found no measured energy of solution or charge level to check these against. The charges missed their comparison: cells with Cu, Ag or Au are stablest at −1 at mid-gap, while tracers of all three drift as about +1 in the real glass. In HSE06, +1 lies under 0.1 eV higher (4% of the gap or less). The guest's Bader charge is nearly the same at both, so the glass holds the two further electrons. Ten ions' bonds in silica, two silicate glasses and As₂Se₃ were a mean of 3.7% from those in X-ray absorption, and mostly too long, which missed our mark of 3%. The measured ions have compensating charges nearby, which these lack, and six are in a glass of another composition.", "known_errors": "Cells scatter by a median 0.14 eV, and in 10 trials another seed's first search moved the stablest energy by a mean of 0.15 eV (each about 6% of a typical one), and at worst by 0.65 eV. In cells four times as large, 9 energies at charge +1 moved by a mean of 0.02 eV (about 1%), 16 at +2 by 0.10 eV (2%), and 10 at higher charges by 0.25 eV (5%), and at worst by 0.53 eV. About a tenth of charged sites have a potential that is centred away from the guest, and can be further off. VASP's r²SCAN, at the same structures, differed from 21 energies of solution by a mean of 0.04 eV (1.5%). A search twice as hard found a site over 0.1 eV lower for 16 of 81 charges, and ended that much higher for 3. Real films have rarer and deeper sites, and other defects, than a few small cells do, and their density may differ.", "film_alone": {"atoms_in_a_cell": {"As": 42, "Se": 63}, "density_g_per_cm3": 4.47, "r²SCAN_permittivity_at_Γ_as_a_median_of_three_cells": {"static": 10.57, "optical": 7.47}, "gap_at_Γ_eV": {"r²SCAN": 1.52, "r²SCAN+rVV10": 1.5, "PBEsol": 1.23, "HSE06": 2.0, "DD-PBE0": 2.0}, "flaws_summed_over_these_cells": {"As with 4 bonds": 1, "Se with 3 bonds": 2, "Se with 1 bonds": 1}}, "definitions": "An energy of solution is that of moving one atom from its own crystal (fcc Cu, relaxed in each semilocal method on a dense mesh), or from the vacuum, to the lowest site found in a cell. Any electrons go to or from the middle of that method's gap. A real contact sets another Fermi level, and each eV higher adds the charge × 1 eV, so a negative energy needn't mean that the metal dissolves. A charge is the whole cell's, and needn't be the guest's oxidation state. Its images are corrected by Kumagai and Oba's scheme. Charges from −1 to +2 were tried. A learned potential relaxed over 100 starts in a cell, in its voids and its bonds, and at each charge r²SCAN relaxed the lowest few and some others. The guest replaces no atom, so a slow reaction with the film could end lower. A charge has values only if r²SCAN leaves no loose electron, hole or spin in the film in at least half of the cells, though the film's own bonds may take up or give a pair of electrons. A level under 0 or over the gap lies in a band. Two of the film's atoms count as bonded up to 0.33 Å over their covalent radii's sum, unless both are Si, Ge, B or P and they share two or more N, O or C neighbours. A bond is listed as broken or made only if their distance also changes by over 0.5 Å, and a metal's contacts with metals, Si or Ge aren't listed.", "stablest_charge_at_mid-gap": {"r²SCAN": "−1", "r²SCAN+rVV10": "−1", "PBEsol": "−1", "HSE06": "−1", "DD-PBE0": "−1"}, "its_mean_energy_of_solution_eV": {"from_its_crystal": {"r²SCAN": -0.2, "r²SCAN+rVV10": -0.23, "PBEsol": -0.2}, "from_the_free_atom": {"r²SCAN": -4.09, "r²SCAN+rVV10": -4.36, "PBEsol": -4.27, "HSE06": -3.29, "DD-PBE0": -3.43}}, "references'_moments_μB": {"the_free_atom": 1.0}, "mean_charge_levels_over_the_valence_edge_eV": {"r²SCAN": {"+1/−1": 0.66}, "r²SCAN+rVV10": {"+1/−1": 0.65}, "PBEsol": {"+1/−1": 0.59}, "HSE06": {"+1/−1": 0.97}, "DD-PBE0": {"+1/−1": 0.96}}, "methods_agree_on": {"the_stablest_charge": true, "the_sign_from_its_crystal": true, "the_sign_from_the_free_atom": true}, "by_charge": {"−1": {"mean_from_its_crystal_eV": {"r²SCAN": -0.2, "r²SCAN+rVV10": -0.23, "PBEsol": -0.2}, "mean_from_the_free_atom_eV": {"r²SCAN": -4.09, "r²SCAN+rVV10": -4.36, "PBEsol": -4.27, "HSE06": -3.29, "DD-PBE0": -3.43}, "r²SCAN_lowest_sites": {"cell 1": {"from_its_crystal_eV": -0.19, "charge_correction_in_that_eV": 0.09, "film's_bonds_changed": {"broken": {"As–Se": 1, "Se–Se": 1}, "made": {"As–Se": 2}}, "neighbours_Å": "Se 2.38, Se 2.40, Se 2.42, Se 2.44", "guest's_Bader_charge_e": 0.42, "cell's_moment_μB": 0, "highest_filled_level": {"over_the_film's_valence_edge_eV": 0.6, "share_on_the_guest": 0.25}, "atoms_within_3.6_Å_of_the_guest_xyz": "Se -0.70 -0.11 2.27; Se -0.34 -1.92 -1.40; Se 2.31 0.31 -0.65; Se -1.06 2.17 -0.40; Se 1.84 -2.21 1.84; As 2.74 -2.00 -0.44"}, "cell 2": {"from_its_crystal_eV": -0.2, "charge_correction_in_that_eV": 0.1, "film's_bonds_changed": {"broken": {"As–Se": 2}, "made": {"As–As": 1}}, "neighbours_Å": "Se 2.31, Se 2.35, As 2.40, Se 2.57", "guest's_Bader_charge_e": 0.38, "cell's_moment_μB": 0, "atoms_within_3.6_Å_of_the_guest_xyz": "Se 1.29 -0.71 -1.78; Se -2.25 -0.31 0.60; As 0.86 2.11 0.76; Se 1.09 -1.91 1.33; As -1.64 -0.23 2.95"}}}, "0": {"mean_from_its_crystal_eV": {"r²SCAN": 0.08, "r²SCAN+rVV10": 0.05, "PBEsol": 0.09}, "mean_from_the_free_atom_eV": {"r²SCAN": -3.82, "r²SCAN+rVV10": -4.09, "PBEsol": -3.98, "HSE06": -3.0, "DD-PBE0": -3.13}, "r²SCAN_lowest_sites": {"cell 1": {"from_its_crystal_eV": 0.08, "film's_bonds_changed": {"broken": {"As–Se": 2, "Se–Se": 1}, "made": {"As–Se": 3}}, "neighbours_Å": "Se 2.36, Se 2.38, Se 2.40, Se 2.48", "guest's_Bader_charge_e": 0.49, "cell's_moment_μB": 1.0, "guest's_Hirshfeld_moment_μB": 0.25, "lowest_empty_level": {"over_the_film's_valence_edge_eV": 0.45, "share_on_the_guest": 0.23}, "atoms_within_3.6_Å_of_the_guest_xyz": "Se 2.21 0.29 -0.76; Se -0.91 -0.09 2.20; Se -0.34 -1.99 -1.29; Se -1.07 2.21 -0.35; Se 1.86 -2.11 1.80; As 2.78 -2.00 -0.47"}, "cell 2": {"from_its_crystal_eV": 0.08, "film's_bonds_changed": {"broken": {"As–Se": 2}, "made": {"As–Se": 1}}, "neighbours_Å": "As 2.39, Se 2.40, Se 2.45, Se 2.47, As 2.49", "guest's_Bader_charge_e": 0.4, "cell's_moment_μB": 1.0, "guest's_Hirshfeld_moment_μB": 0.13, "highest_filled_level": {"over_the_film's_valence_edge_eV": 0.88, "share_on_the_guest": 0.12}, "atoms_within_3.6_Å_of_the_guest_xyz": "As 0.91 2.20 0.28; Se 0.83 -0.51 -2.19; Se 1.05 -2.13 0.60; Se -2.45 -0.31 0.01; As -1.29 -0.05 2.13"}}}, "+1": {"mean_from_its_crystal_eV": {"r²SCAN": 0.0, "r²SCAN+rVV10": -0.03, "PBEsol": -0.14}, "mean_from_the_free_atom_eV": {"r²SCAN": -3.9, "r²SCAN+rVV10": -4.17, "PBEsol": -4.22, "HSE06": -3.23, "DD-PBE0": -3.35}, "r²SCAN_lowest_sites": {"cell 1": {"from_its_crystal_eV": -0.01, "charge_correction_in_that_eV": 0.12, "film's_bonds_changed": "none", "neighbours_Å": "Se 2.41, Se 2.44, Se 2.46, Se 2.53", "guest's_Bader_charge_e": 0.43, "cell's_moment_μB": 0, "atoms_within_3.6_Å_of_the_guest_xyz": "Se -1.80 -0.77 -1.40; Se 2.18 -0.86 -0.68; Se -0.11 -0.10 2.45; Se -0.28 2.46 -0.53; As 1.33 2.50 1.30; As 2.02 0.21 -2.83"}, "cell 2": {"from_its_crystal_eV": 0.01, "charge_correction_in_that_eV": 0.11, "film's_bonds_changed": {"broken": {"As–Se": 2}}, "neighbours_Å": "Se 2.36, Se 2.40, As 2.42, As 2.44, Se 2.47", "guest's_Bader_charge_e": 0.4, "cell's_moment_μB": 0, "lowest_empty_level": {"over_the_film's_valence_edge_eV": 0.72, "share_on_the_guest": 0.11}, "atoms_within_3.6_Å_of_the_guest_xyz": "Se 0.80 -0.47 -2.17; Se 0.94 -2.11 0.67; As 0.86 2.23 0.37; As -1.30 0.01 2.06; Se -2.46 -0.24 -0.01"}}}}, "charges_with_no_value": {"+2": "In r²SCAN a hole lies in the film, or in a new bond between its anions, in most or all of the cells."}, "doubts": ["Some of these results are doubtful; see the notes after them."], "notes_on_the_results": {"doubts": ["No lower charge than the stablest was tried.", "At charge −1 in cell 1, the guest binds to or undoes a flaw of the cell's own (As with 4 bonds, Se with 3 bonds), which may hold some of the charge, and may be rarer in a real film.", "At charge −1 in cell 2, the guest binds to or undoes a flaw of the cell's own (Se with 1 bonds, Se with 3 bonds), which may hold some of the charge, and may be rarer in a real film.", "At charge 0 in cell 1, the guest binds to or undoes a flaw of the cell's own (As with 4 bonds, Se with 3 bonds), which may hold some of the charge, and may be rarer in a real film.", "At charge 0 in cell 2, the guest binds to or undoes a flaw of the cell's own (Se with 1 bonds, Se with 3 bonds), which may hold some of the charge, and may be rarer in a real film.", "At charge +1 in cell 1, the guest binds to or undoes a flaw of the cell's own (As with 4 bonds), which may hold some of the charge, and may be rarer in a real film.", "At charge +1 in cell 2, the guest binds to or undoes a flaw of the cell's own (Se with 1 bonds, Se with 3 bonds), which may hold some of the charge, and may be rarer in a real film."]}, "run_times": ["the guest's starting places, by geometry alone, 2 runs: 10 s each on 4 vCPUs (AMD EPYC).", "relaxations with a learned potential, and not DFT, 16 runs (106 atoms): 4 to 22 s each on one shared H100.", "relaxations at each charge, in r²SCAN at the searches' cutoff, in our DFT code, 2 runs (106 atoms): 99 to 120 s each on one H200.", "single points in r²SCAN, then r²SCAN+rVV10, then PBEsol, with the search for lower states, in our DFT code, 10 runs (105 to 106 atoms): 141 to 615 s each on 8 vCPUs (AMD EPYC).", "single points in HSE06, then DD-PBE0, with the search for lower states, in our DFT code, 10 runs (105 to 106 atoms): 23 to 109 s each on one H200.", "relaxations of the film with the guest taken out, in r²SCAN at the searches' cutoff, in our DFT code, 2 runs (105 atoms): 362 to 415 s each on 4 vCPUs (AMD EPYC).", "the free atom in r²SCAN, in our DFT code (1 atoms): 21 s on 8 vCPUs (AMD EPYC).", "the free atom in r²SCAN+rVV10, in our DFT code (1 atoms): 31 s on 8 vCPUs (AMD EPYC).", "the free atom in PBEsol, in our DFT code (1 atoms): 10 s on 8 vCPUs (AMD EPYC).", "the free atom in HSE06, in our DFT code (1 atoms): 35 s on 8 vCPUs (AMD EPYC).", "the free atom in DD-PBE0, in our DFT code (1 atoms): 26 s on 8 vCPUs (AMD EPYC).", "the guest's own crystal, relaxed in r²SCAN, in our DFT code (1 atoms): 8 s on 8 vCPUs (AMD EPYC).", "the guest's own crystal, relaxed in r²SCAN+rVV10, in our DFT code (1 atoms): 10 s on 8 vCPUs (AMD EPYC).", "the guest's own crystal, relaxed in PBEsol, in our DFT code (1 atoms): 7 s on 8 vCPUs (AMD EPYC)."]}